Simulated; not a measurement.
{"formula": "La2Os2Ge2C", "space_group": "C2/m", "property": "optical response and colour of a metal", "method": {"name": "r²SCAN", "program": "dft", "known_error": "In our tests on 21 metals, its reflectance near 633 nm missed the measured one by 4 percentage points in the median, but by 19 to 28 in copper, TiN and AuAl₂, and in an earlier test by 38 in VN."}, "notes": ["The spectrum is that of independent particles, without local fields or spin–orbit coupling. The free electrons' damping isn't calculated, but taken as 0.1 eV. The transitions between bands are smeared by 0.1 eV, and their lifetimes, which would smooth peaks and dips, are left out.", "A reflectance is a flat surface's at normal incidence, and the colour is that of its mirror reflection in daylight. They and ε are means over polarisations. The film is free-standing and has that mean ε, and the sunlight is AM1.5G. The sphere is far smaller than the wavelength, and a value for a range is a mean over photon energy. The dip is the lowest clear local minimum from 390 to 750 nm, and its place is only rough.", "r²SCAN misplaces the f levels of La, so the transitions from or to them are unreliable.", "The lowest plasmon is taken as the first energy at which ε₁ rises through zero with an ε₂ under 2, or under 5 if that zero is sharp. The strongest peak of energy loss can lie far higher. Over 8 eV ε₁ often grazes zero, so the plasmon can be many eV wide, and another zero could have counted. Its energy hasn't been tested against measurement."], "values": {"unscreened_plasma_energy_of_free_electrons_eV": 2.48, "least_unscreened_plasma_energy_over_polarisations_eV": 1.97, "polarisation_of_plasmon_and_onset": "in the direction in which the crystal conducts best", "lowest_plasmon_eV": 14.92, "interband_onset_eV": null, "reflectance_percent": {"450 nm": 42, "550 nm": 43, "633 nm": 44, "650 nm": 44}, "permittivity_at_633_nm": {"ε1": 7.9, "ε2": 15}, "dip_in_reflectance": {"wavelength_nm": 440, "reflectance_percent": 42}, "interband_ε2": {"0.5 eV": 33, "0.75 eV": 29, "1 eV": 20, "1.25 eV": 16, "1.5 eV": 15, "2 eV": 15, "3 eV": 14, "5 eV": 9.4}, "colour_CIELAB": {"L*": 72, "a*": 0, "b*": 1, "C*": 1}, "sunlight_absorbed_by_an_opaque_piece_percent": 54, "daylight_through_a_10_nm_film_percent": 29, "width_of_hyperbolic_range_eV": 0.0, "absorption_of_a_small_sphere_in_water_um2_per_um3": {"400 to 700 nm": 12, "700 to 1350 nm": 5.6}, "mean_interband_ε2_from_800_to_2500_nm": 23}, "structure": {"cell": {"a": 11.415, "b": 4.222, "c": 7.243, "beta": 127.49}, "sites": [["La", "4i", 0.4406, 0, 0.7007], ["Os", "4i", 0.1925, 0, 0.0844], ["Ge", "4i", 0.1736, 0, 0.7236], ["C", "2a", 0, 0, 0]], "relaxed_in": "r²SCAN", "starting_structure": "a calculated one from the Alexandria database"}, "ground_state": {"method": "r²SCAN", "program": "dft", "energy_above_hull_meV_per_atom": 0, "magnetic_order": "none"}, "notes_on_the_results": {"notes": ["The free electrons' plasma energy is 2.48 eV (3.0 along b, 2.3 perpendicular to the bc plane and 2.0 along c). The plasmon is given for light polarised in the direction in which the crystal conducts best. That polarisation's ε₁ first rises through zero at 0.42 eV, but with an ε₂ of 39 that is too damped to count as a plasmon. The lowest zero that is sharp, or has little loss, is the plasmon at 14.92 eV.", "Up to 8 eV, the mean ε₂ of the transitions between bands has a local peak of 34 at 0.6 eV. For light polarised in the direction in which the crystal conducts best, the ε₂ of the transitions between bands is already over 1 at 0.3 eV, the lowest energy that is looked at, so no onset is given. A clear window, in which it stays under 1 just above the plasmon, is looked for only where the plasmon lies under 5 eV.", "At 633 nm, by axis, ε is 5.4 + 16i along b, 7.8 + 12i at 24° from c and 10 + 18i at 14° from a. Depending on the polarisation, the reflectance runs from 37 to 49%, a contrast of 12 points.", "The absorption of a small sphere of it in water has no strong, clear peak between 0.5 and 5 eV, but rises to 47 μm² per μm³ by 5 eV. The sphere's plasmon needs ε₁ near −3.5 and a small ε₂.", "From 4.67 eV to 6.53 eV, ε₁ is negative for one polarisation and positive for another, and that is the widest of several such stretches. But to count as hyperbolic it has to be larger in size than ε₂ in both, and no such range is 0.05 eV wide. Within that stretch it comes nearest at 5.60 eV, where ε is −2.6 + 8.4i at 23° from a and 2.8 + 7.9i at 14° from c."]}, "run_times": {"this_property": ["r²SCAN single point with independent-particle optics (7 atoms, 450 k-points, 119 bands, k·p interpolation between the k-points): 2.5 min on 4 vCPUs (Intel Xeon)."]}}